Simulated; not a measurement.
{"formula": "Ga2S3", "space_group": "Cc", "property": "spin–orbit splittings at the band edges", "method": {"name": "r²SCAN with spin–orbit coupling", "program": "dft", "known_error": "In our tests on 11 semiconductors with no atom heavier than tellurium, r²SCAN's split-off energies were typically 5% under the measured ones (in Carrier and Wei, arXiv:cond-mat/0403409), while its gaps are usually too narrow, and its spin splittings have had only one test against measurement (Sakano et al., arXiv:1205.3005)."}, "notes": ["The bands, and so the gap, were made self-consistent with spin–orbit coupling, with no atom moved.", "The remaining notes are on the crystal's structure and ground state.", "A crystal with this formula and space group has been made, but this one began from another, predicted structure, and needn't have the same arrangement of atoms.", "The gap in r²SCAN is typically 20 to 30% too narrow, by our tests."], "values": {"r²SCAN_gap_without_the_coupling_eV": 2.46, "r²SCAN_gap_with_the_coupling_eV": 2.46, "valence_top_at": "Γ", "conduction_bottom_at": "Γ", "valence_spin_splitting_meV": 0, "valence_spin_splitting_coefficient_α_eV_Å": 0.05, "conduction_spin_splitting_meV": 0, "conduction_spin_splitting_coefficient_α_eV_Å": "under 0.05"}, "measured": ["Measured: band gap 3.05 eV (monoclinic, single crystal, 300 K, thermoreflectance).", "Measured: band gap 3.4 eV.", "Measured: band gap 3.2 eV."], "structure": {"cell": {"a": 6.416, "b": 11.271, "c": 6.377, "beta": 108.69}, "sites": [["Ga", "4a", 0, 0.0841, 0], ["Ga", "4a", 0.0325, 0.2531, 0.5038], ["S", "4a", 0.1381, 0.413, 0.3655], ["S", "4a", 0.1489, 0.251, 0.8872], ["S", "4a", 0.1527, 0.0795, 0.3826]], "relaxed_in": "r²SCAN", "starting_structure": "a calculated one from the Materials Project"}, "ground_state": {"method": "r²SCAN", "program": "dft", "energy_above_hull_meV_per_atom": 0, "magnetic_order": "none"}, "notes_on_the_results": {"notes": ["Without the coupling, neither edge is a threefold level that lies clear of the other bands, so no split-off energy is given.", "Spins at the valence edge: the band's two branches lie within 1 meV of each other. Near Γ they part by 2αk, with a linear coefficient α of 0.05 eV Å along [0 1 0], under 0.05 roughly along [1 0 3], and next to nothing at right angles to both. The spins keep mostly to one axis, along [3 0 1]. Their component along it makes up 91% of their squared length, with each direction of k weighted by its splitting squared. Rashba's pattern makes up 38% of the spins' squared length, with the same weights.", "Spins at the conduction edge: the band's two branches lie within 1 meV of each other. Near Γ they have no splitting that is linear in k, or one with a coefficient under 0.05 eV Å."]}, "run_times": {"this_property": ["r²SCAN+SOC single point with band energies (10 atoms, 36 k-points, with a search for the band edges over many further k-points): 31 s on 16 vCPUs (AMD EPYC)."]}}